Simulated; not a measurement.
{"formula": "Cs4OF2", "space_group": "Pbam", "property": "relaxed structure and formation energy", "method": {"name": "r²SCAN+rVV10", "program": "dft"}, "notes": ["A learned potential took the relaxation's first steps, and DFT finished it. No distortion of lower symmetry was looked for, except any that an order of spins or orbitals brings, so the crystal may be unstable against one.", "The hull is built from a list of measured and predicted phases of these elements, in the same method. Most of those were relaxed by a learned potential and then loosely by DFT, which in a few left the potential's cell as it was.", "A label such as Cs1 counts that element's sites, in the structure's order.", "The formation energy is relative to bcc Cs, O₂ molecules and F₂ molecules.", "The gap in r²SCAN+rVV10 is typically 20 to 30% too narrow, by our tests."], "caution": "Some of these results are doubtful; see the notes after them.", "values": {"formation_energy_eV_per_atom": -2.176, "energy_above_hull_meV_per_atom": 4, "cohesive_energy_eV_per_atom": 3.28, "band_gap_eV": 2.33, "gap_is_direct": false, "least_direct_gap_eV": 2.43, "density_g_per_cm3": 4.9, "volume_Å3_per_atom": 28.35, "magnetic_order": "none", "dimensions_of_bonding": 3, "is_polar": false, "nearest_neighbours_Å": {"Cs–O": 2.78, "Cs–F": 2.98}, "neighbours": {"Cs1": "1 O at 2.78 Å and 4 F (2 at 2.98 and 2 at 3.00 Å) [CsOF₄ square pyramid]", "Cs2": "2 O at 2.87 Å and 3 F (1 at 3.03, 1 at 3.19 and 1 at 3.64 Å)", "O": "6 Cs (2 at 2.78 and 4 at 2.87 Å)", "F": "7 Cs (6 at 2.98 to 3.19 and 1 at 3.64 Å)"}, "shortest_distances_of_other_pairs_Å": {"Cs–Cs": 3.86}, "lowest_mixture_of_other_formulas": [{"formula": "CsF", "space_group": "Fm-3m", "share_of_atoms": 0.571, "formation_energy_eV_per_atom": -2.919, "structure_is_from": "the Materials Project"}, {"formula": "Cs2O", "space_group": "R-3m", "share_of_atoms": 0.429, "formation_energy_eV_per_atom": -1.195, "structure_is_from": "the Materials Project"}], "energy_above_that_mixture_meV_per_atom": 4}, "structure": {"cell": {"a": 7.493, "b": 12.502, "c": 4.236}, "sites": [["Cs", "4g", 0.1221, 0.2097, 0], ["Cs", "4h", 0.2496, 0.9619, 0.5], ["O", "2a", 0, 0, 0], ["F", "4h", 0.0966, 0.6858, 0.5]], "relaxed_in": "r²SCAN+rVV10", "before_relaxation": {"source": "a guess, made by putting other elements into another crystal's structure, and relaxing or resizing it with learned potentials", "space_group": "Pbam", "cell": {"a": 7.605, "b": 12.442, "c": 4.346}, "sites": [["Cs", "4g", 0.1073, 0.214, 0], ["Cs", "4h", 0.2457, 0.9651, 0.5], ["O", "2a", 0, 0, 0], ["F", "4h", 0.1193, 0.695, 0.5]]}}, "notes_on_the_results": {"notes": ["Learned potentials relaxed some other structures of this formula and put them higher, and DFT didn't calculate them, so one may still be lower.", "No moments survive from a start with parallel spins.", "The band gap is indirect, from the zone-boundary point k = (0, 0, 0.5) to Γ. The least direct gap lies at Γ. Here k is in the reciprocal axes of the conventional cell."], "on_the_method": {"known_error": "On compounds with a large volume per atom in our tests, it missed measured formation enthalpies by 0.06 eV per atom and volumes by 1.7% on average. Its competing phases and elements may have used any of our builds. Put on one zero, their energies agreed within 0.13 meV per atom in nine of ten, but about one magnetic run in fifty ended in another state."}}, "run_times": {"relaxation_and_ground_state": ["The learned potential PET-MAD, first guess at the structure, which DFT may not use (14 atoms): 15 s on 4 vCPUs (Intel Xeon).", "r²SCAN+rVV10 single point (14 atoms, 30 k-points, spin-polarised): 22 s on 4 vCPUs (Intel Xeon).", "r²SCAN+rVV10 single point (14 atoms, 135 k-points): 6 s on 16 vCPUs (AMD EPYC).", "r²SCAN+rVV10 relaxation (14 atoms, 30 k-points, 5 steps): 9 s on 16 vCPUs (Intel Xeon).", "r²SCAN+rVV10 single point with band energies, 2 runs (14 atoms, 30 k-points): 4 s (bands at 26 k-points) and 6 s (bands at 67 k-points) on 16 vCPUs (AMD EPYC).", "r²SCAN+rVV10 single point with band energies (14 atoms, 30 k-points, bands at 13 k-points): 16 s on 4 vCPUs (Intel Xeon).", "Together these used 10 vCPU-minutes."]}}